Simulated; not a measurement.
{"formula": "C32H22Cd2N6O14", "space_group": "P-1", "property": "point defect", "of": {"defect": "C vacancy", "site": ["C", "2i", 0.4221, 0.02, 0.2092]}, "method": {"name": "r²SCAN+rVV10 supercell at one k-point, searched from several starting structures in PBEsol, corrected for its size, and set against HSE06's band edges", "program": "VASP 6.6.1, with our DFT code for the band edges and the permittivity, and pydefect 0.10.1 for the correction"}, "notes": ["Only the nearest neighbours are listed, so longer bonds may be left out.", "The remaining notes are on the crystal's structure and ground state.", "The gap in r²SCAN+rVV10 is typically 20 to 30% too narrow, by our tests."], "caution": "Some of these results are doubtful; see the notes after them.", "structure": {"cell": {"a": 8.391, "b": 10.138, "c": 10.331, "alpha": 108.31, "beta": 95.06, "gamma": 102.06}, "sites": [["Cd", "2i", 0.0283, 0.0919, 0.3726], ["C", "2i", 0.0467, 0.8085, 0.2785], ["C", "2i", 0.0663, 0.5623, 0.2795], ["C", "2i", 0.0849, 0.317, 0.2814], ["C", "2i", 0.0932, 0.6692, 0.2198], ["C", "2i", 0.1142, 0.4352, 0.2213], ["C", "2i", 0.1699, 0.6501, 0.1033], ["C", "2i", 0.1945, 0.4173, 0.1073], ["C", "2i", 0.2224, 0.526, 0.0513], ["C", "2i", 0.328, 0.0561, 0.8219], ["C", "2i", 0.3316, 0.8751, 0.6219], ["C", "2i", 0.3796, 0.5698, 0.5663], ["C", "2i", 0.4267, 0.4456, 0.5993], ["C", "2i", 0.4197, 0.2117, 0.4347], ["C", "2i", 0.4221, 0.02, 0.2092], ["C", "2i", 0.4918, 0.0689, 0.8709], ["C", "2i", 0.4952, 0.8801, 0.6637], ["O", "2i", 0.0243, 0.849, 0.4027], ["O", "2i", 0.0136, 0.3324, 0.3855], ["O", "2i", 0.0387, 0.8821, 0.2015], ["O", "2i", 0.1355, 0.2072, 0.2242], ["O", "2i", 0.2977, 0.153, 0.475], ["O", "2i", 0.3344, 0.6056, 0.8848], ["O", "2i", 0.3554, 0.3976, 0.8887], ["N", "2i", 0.2502, 0.9611, 0.6992], ["N", "2i", 0.31, 0.5084, 0.9333], ["N", "2i", 0.4856, 0.3539, 0.4839], ["H", "2i", 0.0087, 0.5771, 0.3715], ["H", "2i", 0.1871, 0.7315, 0.0554], ["H", "2i", 0.2336, 0.3199, 0.0644], ["H", "2i", 0.2549, 0.1221, 0.8808], ["H", "2i", 0.2625, 0.8, 0.5234], ["H", "2i", 0.2679, 0.5301, 0.4885], ["H", "2i", 0.3209, 0.3808, 0.6235], ["H", "2i", 0.2941, 0.0136, 0.1746], ["H", "2i", 0.3531, 0.6417, 0.66], ["H", "2i", 0.4503, 0.8526, 0.029], ["H", "2i", 0.4748, 0.5127, 0.3108]], "relaxed_in": "r²SCAN+rVV10", "starting_structure": "a measured one from the Crystallography Open Database"}, "values": {"stable_charges": null, "transition_levels": null, "formation_energy_with_fermi_level_at_valence_band_top_eV": null, "formation_energy_with_fermi_level_in_mid_gap_eV": null}, "ground_state": {"method": "r²SCAN+rVV10", "program": "our DFT code", "energy_above_hull_meV_per_atom": 298, "magnetic_order": "none"}, "notes_on_the_results": {"notes": ["Charges from +2 to −2 were calculated, in a supercell of 152 atoms whose images lie 11.7 Å apart. There, at one mean-value k-point, away from Γ, VASP relaxed ten defect structures with PBEsol, and then, with r²SCAN+rVV10, the best at each charge that the defect held. A relaxation stops, often at its first step in the second functional, once it is predicted to gain under 4 meV more in the first or 8 meV in the second, and that gain is counted. One that runs out of steps may have up to 50 meV left. The size correction (after Kumagai and Oba) uses a static permittivity of 3.3 to 4.4 by axis. Of two sites it is on the one that is lowest at a charge of 0, by 2.79 eV in PBEsol. Its other charges were started only there, and on another site its levels may differ. Of the 16 sites that C has, only three were calculated.", "The band edges are HSE06's, by our DFT code, 3.4 eV apart. Aligned by the mean electrostatic potential, HSE06's valence-band top lies 0.60 eV below r²SCAN+rVV10's, and its conduction-band bottom 0.48 eV above r²SCAN+rVV10's, whose gap is 2.29 eV with the supercell's settings. Unless it is said below, a deep level stays put while those edges move, so its depth changes by that edge's shift.", "The defect's levels aren't settled, since at a charge of −2 a run didn't finish or didn't settle.", "The study goes on without counting those runs of the defect, so none of the numbers below is settled. That leaves no calculated state at a charge of −2, though one there may be stable. It may lie far lower, so any formation energy below may be far too high, and any charge beyond those that were calculated is a guess. The states that are counted give no level in the gap.", "At a charge of 0, one H atom nearby moves 2.2 Å, into the empty site, and then has 1 C at 1.09 Å, while one other H atom moves 1.6 Å towards the site, and 3 atoms have between them formed 1 C–H bond of 1.09 Å and 1 C–C bond of 1.50 Å.", "Formation energy, not settled: 0.61 eV with the Fermi level in mid-gap (0.61 eV at the valence-band top and 0.61 eV at the conduction-band bottom), with a chemical potential, counted from the element at 0 K, of 0.00 eV for C, in equilibrium with elemental C, solid (NH₄)₂CO₃·H₂O from OQMD and solid NH₄CH₂O₂N from the Materials Project. By these energies the crystal can't form from H₂, N₂ and O₂ at 1000 K and 1 bar (−0.71 eV for H, −1.03 eV for N and −1.10 eV for O), so, of the growths that its competing phases allow, the one that needs the least of those gases is taken, whether or not it is the best. These energies put the crystal 298 meV per atom above its competing phases of other formulas, so it is taken as level with them, which narrows the chemical potentials' range or fixes them.", "At a charge of −2 at least one starting structure didn't settle, or rearranged the whole cell, and is left out. It didn't settle on every site, so a lower one may have been missed.", "The remaining notes are on the crystal's structure and ground state.", "Its volume ends 5% smaller than in the measured structure from which it began. The calculation leaves out thermal and zero-point expansion."], "on_the_method": {"known_error": "This sort of defect wasn't checked systematically, but donors' levels deeper than 0.1 eV were 0.4 eV from measured ones on average, and anion vacancies' 0.6 eV; formation energies were 0.5 eV off for Schottky and Frenkel pairs, nearly all in halides, and a like calculation of neutral oxygen vacancies was 0.8 eV off."}}, "run_times": {"this_property": ["Our DFT code, r²SCAN single point, 2 runs (76 atoms): 13 s (18 k-points) and 25 s (60 k-points) on 16 vCPUs (AMD EPYC).", "Our DFT code, r²SCAN single point with band energies, 4 runs (76 atoms): from 17 s (18 k-points, bands at 15 k-points) to 46 s (18 k-points, bands at 89 k-points) on 16 vCPUs (AMD EPYC), summing to 2.0 min.", "Our DFT code, HSE06 single point with band energies (76 atoms, 12 k-points, bands at 7 k-points): 8.9 min on 32 vCPUs (Intel Xeon).", "Our DFT code, r²SCAN DFPT Γ-point phonons, permittivity and Born charges with their ground state (76 atoms, 30 k-points, further k-points of its own for the field's response): 9.3 min on 16 vCPUs (AMD EPYC).", "pydefect, finite-size charge corrections, 6 runs: 3 s each on 4 vCPUs (AMD EPYC), summing to 18 s.", "Its runs, timed or not, include those on the perfect crystal, and any on an element, but not those behind its hull of competing phases."]}}